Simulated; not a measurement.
{"formula": "HfZr6In5", "space_group": "P2/m", "property": "plasma frequency and Fermi velocity", "method": {"name": "r²SCAN", "program": "The DFT code and BoltzTraP2 26.3.1", "known_error": "In our tests on 28 metals, its plasma frequencies missed the measured ones by 13% in the median and were mostly too high, most of all in the magnets Fe and FeSn, at 1.7 and 2.6 times the measured."}, "notes": ["BoltzTraP2 interpolated the bands from 1635 irreducible k-points. The sums over the Fermi surface are at 300 K, without spin–orbit coupling. The plasma frequency is Drude's, unscreened. All electrons are taken to have one mean free path λ, which isn't calculated. Correlations that make electrons heavier are left out."], "structure": {"cell": {"a": 5.372, "b": 6.366, "c": 7.776, "beta": 93.25}, "sites": [["Hf", "1a", 0, 0, 0], ["Zr", "2j", 0.5, 0.246, 0], ["Zr", "4o", 0.1612, 0.2488, 0.333], ["In", "1b", 0, 0.5, 0], ["In", "2m", 0.3297, 0, 0.673], ["In", "2n", 0.3364, 0.5, 0.6643]], "relaxed_in": "r²SCAN", "starting_structure": "a calculated one from the Alexandria database"}, "values": {"plasma_frequency_eV": 2.23, "rms_fermi_velocity_1e5_m_per_s": 2.27, "resistivity_times_mean_free_path_1e-16_ohm_m2": 24.0, "lowest_plasma_frequency_eV": 1.99, "highest_plasma_frequency_eV": 2.51, "resistivity_times_mean_free_path_along_best_axis_1e-16_ohm_m2": 20.8, "resistivity_times_mean_free_path_along_worst_axis_1e-16_ohm_m2": 28.2}, "ground_state": {"method": "r²SCAN", "program": "dft", "energy_above_hull_meV_per_atom": 33, "magnetic_order": "none"}, "notes_on_the_results": {"notes": ["The plasma frequency is 2.51 eV at 18° from c, 2.17 along b and 1.99 at 18° from the normal to the bc plane, with a root mean square of 2.23. On their own k-mesh, these sums have 0.82 states per eV and atom at the Fermi level.", "The resistivity times λ is 20.8 × 10⁻¹⁶ Ω m² at 11° from c, 24.3 along b and 28.2 at 11° from the normal to the bc plane, with a harmonic mean of 24.0."]}, "run_times": {"this_property": ["r²SCAN single point with band energies, 7 runs (12 atoms, 180 k-points): from 14 s (bands at 90 k-points) to 67 s (bands at 1,635 k-points) on 16 vCPUs (AMD EPYC), summing to 3.4 min.", "BoltzTraP2, band interpolation and Boltzmann transport, 4 runs (12 atoms, 9 bands): from 2 s (90 irreducible k-points) to 14 s (1,635 irreducible k-points) on 4 vCPUs (AMD EPYC), summing to 22 s.", "Together these used 55 vCPU-minutes."]}}